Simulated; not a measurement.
{"title": "On fluorinated α-Al₂O₃(0001), with 15.3 F per nm², one Al atom takes 3 dmae in exchange for the surface's halide", "sort": "ligand exchange", "process": "A model of a step in thermal atomic layer etching. Materials and reagents are varied systematically, so this pair needn't be a known or workable etch.", "surface": "fluorinated α-Al₂O₃(0001), with 15.3 F per nm². The reacting atom is one of the top Al atoms, chosen for its bonds to F. It starts with 3 O and 3 F as neighbours, of which no F is terminal.", "notation": "Each energy is that of its equation's right side less the left, so it's negative where energy is released. What isn't in square brackets is a gas. dmae is 2-dimethylaminoethoxide.", "series": [{"series": "On fluorides and fluorinated surfaces, a metal atom takes 3 dmae in exchange for the surface's halide", "what_changes": "the surface", "here": "fluorinated α-Al₂O₃(0001), with 15.3 F per nm²"}, {"series": "On fluorinated α-Al₂O₃(0001), with 15.3 F per nm², one Al atom takes 3 of an anionic ligand in exchange for the surface's halide", "what_changes": "the ligand", "here": "dmae"}, {"series": "On fluorinated α-Al₂O₃(0001), with 15.3 F per nm², one Al atom takes one dmae after another", "what_changes": "their number", "here": 3}, {"series": "On fluorides and fluorinated surfaces, a metal atom takes as many dmae as its valence", "what_changes": "the surface", "here": "fluorinated α-Al₂O₃(0001), with 15.3 F per nm²"}], "method": {"slab": "The slab was cut from the bulk crystal, with 4 Al–O₃–Al layers, of which the lowest is held. Each outer Al and its three O were replaced by three F. Its back has the same ending, which is held too. For this record DFT relaxed all but the 28 held atoms of the slab's 126 (Al₄₂O₄₂F₄₂), in a periodic cell of 12.58 by 12.58 Å at 120° (1.37 nm²) that is 25 Å high.", "dft": "Plane-wave PAW DFT in our DFT code, with a cutoff of 570 eV (around which the plane waves fade out), the Γ point alone, Gaussian smearing of 0.02 eV and a dipole correction. Each gas is one molecule in a box, at the same cutoff. Structures were converged on r²SCAN+rVV10's own forces, to 0.03 eV/Å unless a doubt says otherwise, by our optimiser, in which a learned potential only chooses the next point. Each energy is then a single point with a search for lower electronic states, magnetic ones included. The values in HSE06-D3(BJ), rev-vdW-DF2, RPBE and ωB97M-V are such single points on r²SCAN+rVV10's structures, and not those methods' own minima or saddles. RPBE has no dispersion term, so can put a state that dispersion binds, as it does a large adsorbed molecule, far too high.", "search": "Each changed surface was searched with the potential PET-MAD-S 1.6, learned from r²SCAN without spin, with D3(BJ) added, in 480 to 528 relaxations from random starts, short hot dynamics, ligands placed anew and hops of anions. Only forms in which every ligand is whole and bonded to the reacting atom, and no other metal atom has moved by over 1.6 Å, were counted. Those counts include a deeper search, from new starts and with more moves of anions, for the surface with 2 dmae on its Al atom and 2 F fewer, the surface with 3 dmae on its Al atom and 3 F fewer and the surface without its Al atom and 3 F. The vacancy was also searched without the limit on moves, which gained 0.1 eV at most. Molecules' shapes and spins were searched with the learned potential OrbMol-v2. DFT relaxed the lowest one or few of each, and its own lowest is given. A lower form may exist."}, "known_errors": ["This sort missed our check against the temperatures at which chlorosilanes and TiCl₄ begin to etch fluoride powders, which tests only an order. Over 17 cases, the energy of an atom's whole removal from one flat face in r²SCAN+rVV10 put 28 of 38 like pairs (74%) in the measured order, where the mark was 75% and chance gives 50%. Those cases rest on seven slabs, and no other ligand or sort of surface was tested.", "A search with twice the effort and another seed led DFT to a form of one of the changed surfaces over 0.1 eV lower in 11 of 46 repeated cases (by up to 1.33 eV). Those repeats were made without any deeper search. On halides, slabs with 1.5 to 2.1 times the atoms changed 12 cases' energies by 0.076 eV on average (2.1% of their mean size), and by at most 0.22. VASP, on the same structures and where it found the same total moments, changed 26 cases' energies by 0.035 eV on average (1.3% of their mean size), and by at most 0.18. A finer k-mesh changed 24 cases' energies by 0.007 eV on average (0.2% of their mean size), and by at most 0.08.", "With two or more ligands on the atom, one search alone can miss a far lower form. ", "Molecules and crystals passed our check of the changes between like cases, against measured or tabulated enthalpies, which include the vibrations that these energies lack. r²SCAN+rVV10's mean errors, with their shares of the enthalpies' mean size, were 0.17 eV (5%) for 19 sublimations of halides, 0.10 eV (9%) for 13 gaseous dimers and adducts, 0.31 eV (33%) for 9 gas reactions that each exchange two to four F for Cl (half of it from InF₃ alone) and 0.33 eV (35%) for 4 reactions that form gaseous acetylacetonates. In the first two groups its values mostly lie above the enthalpies. On r²SCAN+rVV10's structures the four shares were 4, 8, 50 and 52% in HSE06-D3(BJ); 11, 10, 39 and 46% in rev-vdW-DF2; 43, 42, 41 and 53% in RPBE; 4, 5, 35 and 24% in ωB97M-V.", "Energies are electronic ones, extrapolated to no smearing, with no zero-point, thermal or entropy terms and no spin–orbit coupling. They hold for this slab and coverage, and the slab's size wasn't varied for this case.", "These are differences between minima. No barrier was calculated, nor any decomposition of the ligands, and each gas is the one written molecule, though some would condense or form larger ones."], "doubts": ["Its metal atoms are sixfold, under a closed layer of bridging F, so it's probably far less reactive than a rough fluorinated surface.", "Some of these results are doubtful; see the notes after them."], "values": [{"quantity": "energy to take up the last ligand from its acid", "definition": "[the surface with 2 dmae on its Al atom and 2 F fewer] + Hdmae → [the surface with 3 dmae on its Al atom and 3 F fewer] + HF", "eV": {"r²SCAN+rVV10": 0.63, "HSE06-D3(BJ)": 0.54, "rev-vdW-DF2": 0.65, "RPBE": 2.0, "ωB97M-V": 0.44}, "agreement": "The 4 methods with dispersion agree on the sign, and span 0.21 eV, or 33% of r²SCAN+rVV10's value. RPBE, without dispersion, has the same sign as r²SCAN+rVV10."}, {"quantity": "energy for the atom to leave with its ligands", "definition": "[the surface with 3 dmae on its Al atom and 3 F fewer] → [the surface without its Al atom and 3 F] + Al(dmae)₃", "eV": {"r²SCAN+rVV10": 3.37, "HSE06-D3(BJ)": 3.48, "rev-vdW-DF2": 2.66, "RPBE": -0.93, "ωB97M-V": 3.61}, "agreement": "The 4 methods with dispersion agree on the sign, and span 0.95 eV, or 28% of r²SCAN+rVV10's value. RPBE, without dispersion, has the opposite sign to r²SCAN+rVV10."}, {"quantity": "energy for the atom to leave as its plain halide", "definition": "[the starting surface] → [the surface without its Al atom and 3 F] + AlF₃", "eV": {"r²SCAN+rVV10": 4.86, "HSE06-D3(BJ)": 4.6, "rev-vdW-DF2": 4.01, "RPBE": 2.45, "ωB97M-V": 4.67}, "agreement": "The 4 methods with dispersion agree on the sign, and span 0.85 eV, or 17% of r²SCAN+rVV10's value. RPBE, without dispersion, has the same sign as r²SCAN+rVV10."}, {"quantity": "energy of the whole removal from this site", "definition": "[the starting surface] + 3 Hdmae → [the surface without its Al atom and 3 F] + Al(dmae)₃ + 3 HF", "eV": {"r²SCAN+rVV10": 4.62, "HSE06-D3(BJ)": 4.4, "rev-vdW-DF2": 3.92, "RPBE": 3.4, "ωB97M-V": 4.36}, "agreement": "The 4 methods with dispersion agree on the sign, and span 0.70 eV, or 15% of r²SCAN+rVV10's value. RPBE, without dispersion, has the same sign as r²SCAN+rVV10."}], "notes": ["In the search for the surface with 2 dmae on its Al atom and 2 F fewer, the learned potential met a form 0.29 eV below its own lowest, in which a ligand was no longer bonded to the reacting atom, and which DFT didn't calculate. That form was passed over, so the state may be metastable.", "In the search for the surface with 3 dmae on its Al atom and 3 F fewer, the learned potential met a form 0.45 eV below its own lowest, in which a ligand was no longer bonded to the reacting atom, and which DFT didn't calculate. That form was passed over, so the state may be metastable."], "states": {"about": "All of these are r²SCAN+rVV10's, unless a key names another method. An atom's number is its place in the cell, and a bonded neighbour is any atom within about 1.3 times the sum of the covalent radii. A slab's gap and edges are those of the whole thin slab at its k-points, surface states and underside included, so they aren't the material's own. Where a molecule has no bound empty level, its LUMO is a state of its box. The dipole is the whole cell's, and is positive where its positive end is on top. Numbers differ from state to state. Positions are those of the reacting atom, its ligands and their bonded neighbours, or of the atoms around a vacancy, with the vacuum along +z.", "each": [{"state": "the starting surface", "formula": "Al₄₂O₄₂F₄₂", "bonded_neighbours_Å": {"Al104": "F113 1.76, F116 1.76, F120 1.76, O79 1.92, O74 1.92, O73 1.92"}, "bonds_that_tie_it_to_the_surface_Å": {"Al104": [1.76, 1.76, 1.76, 1.92, 1.92, 1.92]}, "bader_charges_e": {"Al104": 2.62}, "gap_eV": {"r²SCAN+rVV10": 7.71, "HSE06-D3(BJ)": 8.7}, "band_edges_from_the_vacuum_eV": {"r²SCAN+rVV10": {"highest_filled": -9.32, "lowest_empty": -1.61}, "HSE06-D3(BJ)": {"highest_filled": -10.19, "lowest_empty": -1.5}}, "dipole_e_Å": -0.04, "positions_Å": "O73 1.11 0.96 10.24; O74 0.28 -1.44 10.24; O79 -1.39 0.48 10.24; Al104 0.00 0.00 11.48; F113 1.52 -0.31 12.31; F116 -1.03 -1.15 12.31; F120 -0.49 1.47 12.31"}, {"state": "the surface with 2 dmae on its Al atom and 2 F fewer", "formula": "Al₄₂C₈H₂₀N₂O₄₄F₄₀", "other_starts_relaxed_by_dft_lie_higher_by_eV": [0.07, 0.16], "bonded_neighbours_Å": {"Al104": "F114 1.78, O141 1.79, O125 1.80, O73 1.93, O79 1.95, O74 1.97"}, "bonds_that_tie_it_to_the_surface_Å": {"Al104": [1.78, 1.93, 1.95, 1.97]}, "ligands'_bonds_to_metal_atoms_Å": ["dmae: O125–Al95 1.87, O125–Al104 1.80", "dmae: O141–Al92 1.85, O141–Al104 1.79"], "rise_from_its_starting_place_Å": 0.07, "bader_charges_e": {"Al104": 2.6, "O125": -1.45, "N128": -1.02, "O141": -1.46, "N144": -1.03, "sum over the ligands": -1.64}, "gap_eV": {"r²SCAN+rVV10": 4.35, "HSE06-D3(BJ)": 5.05}, "dipole_e_Å": 0.72}, {"state": "the surface with 3 dmae on its Al atom and 3 F fewer", "formula": "Al₄₂C₁₂H₃₀N₃O₄₅F₃₉", "other_starts_relaxed_by_dft_lie_higher_by_eV": [0.1, 0.11], "bonded_neighbours_Å": {"Al104": "O140 1.81, O156 1.81, O124 1.81, O74 1.97, O73 1.97, O79 1.97"}, "bonds_that_tie_it_to_the_surface_Å": {"Al104": [1.97, 1.97, 1.97]}, "ligands'_bonds_to_metal_atoms_Å": ["dmae: O124–Al95 1.87, O124–Al104 1.81", "dmae: O140–Al92 1.87, O140–Al104 1.81", "dmae: O156–Al96 1.87, O156–Al104 1.81"], "rise_from_its_starting_place_Å": 0.12, "bader_charges_e": {"Al104": 2.6, "O124": -1.45, "N127": -1.03, "O140": -1.45, "N143": -1.03, "O156": -1.45, "N159": -1.03, "sum over the ligands": -2.48}, "gap_eV": {"r²SCAN+rVV10": 4.57, "HSE06-D3(BJ)": 5.12}, "band_edges_from_the_vacuum_eV": {"r²SCAN+rVV10": {"highest_filled": -5.08, "lowest_empty": -0.51}, "HSE06-D3(BJ)": {"highest_filled": -5.76, "lowest_empty": -0.64}}, "dipole_e_Å": 0.97, "positions_Å": "O73 1.12 0.95 10.29; O74 0.27 -1.44 10.29; O79 -1.38 0.49 10.29; Al92 -1.79 2.08 11.19; Al95 2.69 0.51 11.19; Al96 -0.90 -2.59 11.19; Al104 0.00 0.00 11.60; O124 1.58 -0.32 12.43; C125 1.72 -0.94 13.73; C126 2.78 -0.34 14.64; N127 4.05 -1.07 14.61; C128 5.14 -0.25 15.10; C129 3.97 -2.32 15.34; H130 1.91 -2.00 13.58; H131 0.75 -0.87 14.22; H132 2.38 -0.32 15.67; H133 2.97 0.69 14.35; H134 6.07 -0.81 15.01; H135 5.22 0.65 14.49; H136 5.01 0.04 16.16; H137 4.90 -2.87 15.20; H138 3.81 -2.17 16.43; H139 3.16 -2.94 14.96; O140 -0.51 1.53 12.43; C141 -0.04 1.96 13.73; C142 -1.11 2.56 14.64; N143 -1.11 4.02 14.64; C144 -2.37 4.54 15.12; C145 0.01 4.56 15.39; H146 0.39 1.08 14.22; H147 0.77 2.66 13.58; H148 -0.94 2.18 15.67; H149 -2.09 2.21 14.34; H150 -2.58 4.26 16.17; H151 -3.18 4.18 14.50; H152 -2.35 5.63 15.06; H153 0.95 4.18 15.00; H154 0.02 5.65 15.28; H155 -0.05 4.32 16.47; O156 -1.06 -1.21 12.43; C157 -1.67 -1.02 13.73; C158 -1.68 -2.24 14.64; N159 -2.94 -2.97 14.63; C160 -3.97 -2.28 15.37; C161 -2.77 -4.33 15.11; H162 -1.12 -0.21 14.22; H163 -2.68 -0.66 13.58; H164 -0.88 -2.92 14.34; H165 -1.44 -1.91 15.67; H166 -4.11 -1.27 14.99; H167 -4.92 -2.81 15.24; H168 -3.75 -2.21 16.45; H169 -2.04 -4.85 14.49; H170 -2.44 -4.37 16.16; H171 -3.72 -4.85 15.03"}, {"state": "Hdmae", "formula": "C₄H₁₁NO", "bonded_neighbours_Å": {"H1": "O2 0.97"}, "bader_charges_e": {"H1": 0.57, "O2": -1.14, "N5": -1.05}}, {"state": "HF", "formula": "HF", "bonded_neighbours_Å": {"H1": "F2 0.92"}, "bader_charges_e": {"H1": 0.72, "F2": -0.72}}, {"state": "the surface without its Al atom and 3 F", "formula": "Al₄₁O₄₂F₃₉", "bonded_neighbours_Å": {"O74": "Al96 1.75, Al70 1.79, Al62 1.88", "O79": "Al92 1.75, Al69 1.79, Al62 1.88", "O73": "Al95 1.75, Al67 1.79, Al62 1.88", "Al96": "O74 1.75, O78 1.82, O83 1.86, F112 1.85, F118 1.86", "Al92": "O79 1.75, O76 1.82, O82 1.86, F106 1.85, F116 1.86", "Al95": "O73 1.75, O81 1.82, O88 1.86, F115 1.85, F111 1.86", "F116": "Al103 1.78, Al92 1.86", "F111": "Al99 1.78, Al95 1.86"}, "gap_eV": {"r²SCAN+rVV10": 6.72, "HSE06-D3(BJ)": 7.78}, "dipole_e_Å": 0.28, "positions_Å": "O73 7.45 11.89 10.23; O74 6.58 9.39 10.23; O79 4.84 11.39 10.23; Al92 4.46 12.93 10.98; Al95 8.96 11.46 10.98; Al96 5.44 8.29 10.98; F111 8.82 12.80 12.26; F116 3.37 12.13 12.26"}, {"state": "Al(dmae)₃", "formula": "AlC₁₂H₃₀N₃O₃", "other_starts_relaxed_by_dft_lie_higher_by_eV": [0.07], "bonded_neighbours_Å": {"Al1": "O2 1.74, O34 1.77, O18 1.77, N21 2.10, N37 2.12"}, "bader_charges_e": {"Al1": 2.56, "O2": -1.41, "N5": -1.04, "O18": -1.38, "N21": -1.16, "O34": -1.37, "N37": -1.16}, "homo_lumo_gap_eV": {"r²SCAN+rVV10": 4.89, "HSE06-D3(BJ)": 5.31}, "positions_Å": "Al1 9.04 9.18 12.34; O2 8.98 8.00 11.05; C3 7.96 7.63 10.19; C4 8.42 7.59 8.74; N5 8.62 8.91 8.14; C6 7.36 9.54 7.80; C7 9.48 8.84 6.97; H8 7.61 6.61 10.42; H9 7.07 8.28 10.29; H10 9.38 7.07 8.72; H11 7.70 7.00 8.13; H12 6.72 9.62 8.68; H13 7.54 10.55 7.42; H14 6.81 8.98 7.03; H15 10.44 8.42 7.25; H16 9.04 8.21 6.17; H17 9.64 9.84 6.57; O18 7.66 10.30 12.38; C19 7.73 11.45 11.60; C20 8.91 11.35 10.62; N21 10.04 10.73 11.35; C22 11.07 10.26 10.41; C23 10.63 11.67 12.31; H24 7.83 12.35 12.23; H25 6.80 11.58 11.01; H26 9.19 12.33 10.21; H27 8.67 10.67 9.80; H28 11.83 9.73 10.98; H29 10.60 9.58 9.70; H30 11.53 11.10 9.88; H31 11.44 11.18 12.84; H32 11.00 12.56 11.79; H33 9.88 11.98 13.04; O34 10.46 8.98 13.37; C35 10.45 8.01 14.37; C36 9.20 7.14 14.22; N37 8.08 8.03 13.85; C38 6.92 7.27 13.39; C39 7.69 8.90 14.97; H40 11.33 7.36 14.30; H41 10.48 8.47 15.37; H42 8.96 6.58 15.14; H43 9.33 6.44 13.40; H44 6.48 6.68 14.21; H45 7.22 6.60 12.59; H46 6.17 7.96 13.01; H47 6.88 9.55 14.64; H48 7.37 8.29 15.83; H49 8.53 9.52 15.27"}, {"state": "AlF₃", "formula": "AlF₃", "bonded_neighbours_Å": {"Al1": "F4 1.63, F3 1.63, F2 1.63"}, "bader_charges_e": {"Al1": 2.6, "F4": -0.87}}]}, "notes_on_the_results": {"doubts": ["In the surface with 3 dmae on its Al atom and 3 F fewer the ligands come within 2.4 Å of their periodic images, so its energy is that of a crowded layer."]}, "run_times": ["r²SCAN+rVV10 relaxation in our DFT code, with the learned potential PET-MAD choosing the steps, 9 runs (122 to 171 atoms): 31 to 107 s each on 16 vCPUs (AMD EPYC, Intel Xeon).", "r²SCAN+rVV10 single point in our DFT code, with a search for lower electronic states, 9 runs (122 to 171 atoms): 44 to 190 s each on 16 vCPUs (AMD EPYC, AMD EPYC 9755, Intel Xeon, Intel Xeon 6975P-C).", "search for low forms with the learned potential PET-MAD and D3(BJ), 9 runs (122 to 171 atoms): 1,136 to 5,122 s each on 16 vCPUs (AMD EPYC, Intel Xeon).", "search for low forms with the learned potential PET-MAD and D3(BJ) (126 atoms): 1,660 s on 32 vCPUs (Intel Xeon).", "rev-vdW-DF2 single point in our DFT code, with a search for lower electronic states, 5 runs (122 to 171 atoms): 33 to 85 s each on 16 vCPUs (AMD EPYC, AMD EPYC 9755, Intel Xeon, Intel Xeon 6975P-C).", "RPBE single point in our DFT code, with a search for lower electronic states, 5 runs (122 to 171 atoms): 27 to 74 s each on 16 vCPUs (AMD EPYC, Intel Xeon 6975P-C).", "HSE06-D3(BJ) single point in our DFT code, with a search for lower electronic states, 3 runs (122 to 126 atoms): 11 to 13 s each on one H200.", "ωB97M-V single point in our DFT code, with a search for lower electronic states, 3 runs (122 to 126 atoms): 25 to 26 s each on one H200.", "HSE06-D3(BJ) single point in our DFT code, with a search for lower electronic states, 2 runs (156 to 171 atoms): 16 to 23 s each on one H100.", "ωB97M-V single point in our DFT code, with a search for lower electronic states, 2 runs (156 to 171 atoms): 28 s each on one H100.", "search for a molecule's low forms with the learned potential OrbMol-v2, 4 runs (2 to 49 atoms): 16 to 427 s each on 8 vCPUs (AMD EPYC).", "r²SCAN+rVV10 relaxation of a molecule in our DFT code, with the learned potential OrbMol-v2 choosing the steps, 5 runs (2 to 49 atoms): 12 to 100 s each on 16 vCPUs (AMD EPYC, Intel Xeon).", "r²SCAN+rVV10 single point of a molecule in our DFT code, with a search for lower electronic states, 3 runs (2 to 17 atoms): 29 to 51 s each on 8 vCPUs (AMD EPYC).", "rev-vdW-DF2 single point of a molecule in our DFT code, with a search for lower electronic states, 3 runs (2 to 17 atoms): 18 to 31 s each on 8 vCPUs (AMD EPYC).", "RPBE single point of a molecule in our DFT code, with a search for lower electronic states, 3 runs (2 to 17 atoms): 9 to 18 s each on 8 vCPUs (AMD EPYC).", "HSE06-D3(BJ) single point of a molecule in our DFT code, with a search for lower electronic states (17 atoms): 17 s on one H200.", "ωB97M-V single point of a molecule in our DFT code, with a search for lower electronic states (17 atoms): 19 s on one H200.", "HSE06-D3(BJ) single point of a molecule in our DFT code, with a search for lower electronic states, 2 runs (2 to 4 atoms): 19 to 20 s each on 8 vCPUs (AMD EPYC).", "ωB97M-V single point of a molecule in our DFT code, with a search for lower electronic states, 2 runs (2 to 4 atoms): 63 to 66 s each on 8 vCPUs (AMD EPYC).", "r²SCAN+rVV10 single point of a molecule in our DFT code, with a search for lower electronic states, 2 runs (49 atoms): 51 to 64 s each on 16 vCPUs (AMD EPYC).", "rev-vdW-DF2 single point of a molecule in our DFT code, with a search for lower electronic states (49 atoms): 60 s on 16 vCPUs (Intel Xeon).", "RPBE single point of a molecule in our DFT code, with a search for lower electronic states (49 atoms): 27 s on 16 vCPUs (AMD EPYC 9R45).", "HSE06-D3(BJ) single point of a molecule in our DFT code, with a search for lower electronic states (49 atoms): 129 s on 16 vCPUs (AMD EPYC).", "ωB97M-V single point of a molecule in our DFT code, with a search for lower electronic states (49 atoms): 201 s on 16 vCPUs (AMD EPYC)."]}